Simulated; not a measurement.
{"material": "amorphous SiO₂/largely crystalline HfO₂ with an oxide layer of Te", "family": "dipole layers between amorphous silica and largely crystalline hafnia", "design": {"dopant": "Te", "codopant": null, "share": 50}, "added_cations_1e14_per_cm2": {"Te": 7.26}, "method": "Learned potentials made this structure. NEP89 quenched the two films, and PET-MAD relaxed them, and then, with every mass set to 25 u, melted the middle of the stack at 5000 K, held it at 3200 K for 4.5 ps, cooled it to 1400 K in 9 ps and then to 100 K, and relaxed it. r²SCAN at 500 eV (PAW, Γ point, dipole correction) then relaxed it for up to 12 steps, towards 0.12 eV/Å. Atoms tagged 0 stayed where the potentials put them, and those tagged 2 moved as one body. The undoped stacks' and crystalline oxides' values were calculated beforehand in the DFT code, with the same PAW files. A threshold shift is the vacuum step of a blank, which is the same stack with a layer of HfO₂, less this stack's.", "check_against_measurements": "This method missed its check: for six elements, differences between mean shifts were 0.32 V off, where 0.25 was allowed and predicting no change gives 0.44. That supports a large change's direction, and not its size. The other quantities are unchecked. No measured shift was compared for Te.", "limits": "There is no silicon channel, gate metal or fixed charge, and the layer was put at the interface by hand. The potentials have no explicit long-range electrostatics. PET-MAD's energies favour large dipoles more than r²SCAN's do, so it probably exaggerates differences between layers. The slab's free faces can set its gap. The melt's height is fixed by an assumed volume for each oxide, which the added thickness mostly repeats.", "note": "This is one small glass. Its step scatters from glass to glass by 0.6 to 1.2 V, depending on the layer, so only the mean of many is a prediction. A state's shares are as the DFT code divides it among the atoms, and another division would give other shares.", "zero_of_the_shifts": "The blank only adds HfO₂ to HfO₂, which should shift nothing, yet its vacuum step lies 0.26 ± 0.05 V from that of the stack with no layer, for an unknown cause. So the zero of these shifts is unsure by about that much, and those from the blank were mostly more negative than the measured ones.", "threshold_shift_of_all_cells_V": {"mean": -0.907, "standard_error": 0.072, "cells": 128, "mean_from_the_stack_with_no_layer": -0.642}, "r2SCAN": {"vacuum_step_hafnia_less_silica_eV": -1.65, "slab_gap_eV": 2.472, "highest_filled_state_shares": {"O": 0.94, "Si": 0.04, "Hf": 0.0, "Te": 0.02}, "lowest_empty_state_shares": {"O": 0.44, "Si": 0.01, "Hf": 0.0, "Te": 0.55}, "threshold_shift_V": -0.025, "largest_force_left_eV_per_angstrom": 0.095, "dopants": {"Te": {"effective_coordination_number": 3.08, "oxygen_bond_angstrom": 1.908, "share_of_its_oxygens_on_Si": 0.25, "share_of_its_oxygens_on_Hf": 0.58}}, "Si_O_Si_bridges": 42, "oxygens_on_one_Si": 13, "O_O_bonds": 0}, "structure_from_the_learned_potentials": {"cell_angstrom": [10.5, 10.5, 30.0], "elements": "O O O Si O O O Si Si Si O O O O Si O O O O O O O O O O Si Si O O O Si Si O Si O O Si O O O Si Si Si O Si O O Si O O O O O O O O Si O Si O O Si Si O Si O Si Si O Si O O O Hf O O Hf O O Hf O O O Hf O O Hf Hf Hf O O Hf Hf O O O Hf Hf O O O O O O O Hf O Hf Hf Hf O O O O O O O Hf O O Hf O O Hf O Hf O O O Hf Hf O Hf O O O O O O O O Hf Hf O O O O Te O O Te O O O O Te Te O O O O O Te Te Te O O Te", "tags": "100111011010110110000010100110101110001000001010011100100010110000110111221221111112122221112211212222122111121212221111221121111111212112222121111111111111111111111111", "positions_angstrom": [[5.819, 1.517, 10.157], [8.244, 7.063, 5.037], [1.873, 1.411, 6.856], [7.653, 1.228, 16.267], [3.812, 1.653, 11.681], [2.223, 6.227, 10.06], [1.326, 9.439, 7.125], [6.655, 6.416, 10.547], [9.78, 2.626, 9.461], [7.905, 9.722, 8.332], [7.26, 2.497, 12.142], [9.821, 8.393, 6.315], [4.286, 6.115, 14.169], [9.983, 1.19, 12.635], [4.308, 3.884, 6.245], [1.764, 0.166, 11.732], [8.135, 6.486, 11.514], [9.495, 9.501, 8.662], [7.973, 9.884, 5.121], [5.726, 4.216, 5.522], [7.394, 2.097, 5.389], [3.8, 10.243, 7.35], [0.202, 7.308, 11.551], [7.485, 3.846, 7.438], [6.561, 3.837, 9.731], [7.238, 3.66, 5.825], [0.405, 1.994, 6.605], [0.51, 2.258, 10.451], [6.081, 7.858, 11.098], [1.698, 5.361, 7.592], [4.32, 2.119, 10.218], [2.68, 9.256, 7.973], [3.384, 0.68, 16.834], [2.771, 9.622, 10.983], [8.433, 1.864, 9.976], [7.784, 0.582, 7.451], [1.443, 4.853, 6.061], [3.001, 4.612, 5.551], [4.129, 3.722, 10.355], [8.394, 4.509, 5.047], [8.338, 4.94, 8.296], [3.43, 1.327, 7.246], [1.965, 6.646, 8.531], [0.536, 7.417, 8.588], [5.96, 9.449, 10.871], [4.382, 4.26, 7.849], [9.392, 4.188, 9.316], [0.031, 8.687, 7.718], [7.431, 8.528, 7.294], [2.203, 9.616, 9.476], [1.693, 2.613, 12.765], [4.364, 9.809, 10.725], [0.649, 3.451, 5.968], [0.347, 5.81, 5.258], [6.942, 9.728, 9.602], [4.195, 2.248, 6.158], [9.213, 5.822, 5.573], [9.158, 5.789, 7.2], [3.288, 2.398, 13.006], [9.852, 1.128, 5.725], [8.262, 10.415, 17.025], [0.831, 1.521, 11.868], [8.248, 0.815, 5.897], [3.086, 7.684, 7.912], [8.273, 8.459, 5.878], [10.147, 2.132, 8.001], [1.759, 6.867, 11.465], [5.069, 4.522, 9.304], [3.798, 1.894, 8.718], [7.042, 2.502, 10.534], [2.649, 8.193, 11.763], [5.25, 6.062, 9.634], [9.225, 1.08, 22.688], [5.301, 9.916, 23.388], [1.624, 2.816, 16.118], [4.027, 2.774, 24.586], [5.5, 6.237, 23.076], [2.71, 2.319, 18.846], [9.697, 6.215, 18.472], [6.61, 4.503, 20.495], [5.356, 3.971, 18.926], [9.554, 8.003, 22.192], [8.277, 3.938, 19.525], [2.921, 7.799, 24.332], [8.385, 8.486, 19.64], [1.133, 4.45, 22.893], [5.394, 2.704, 23.046], [7.854, 1.037, 24.224], [0.463, 6.446, 22.876], [1.689, 7.316, 14.634], [6.156, 1.683, 16.677], [4.59, 2.099, 17.779], [2.68, 4.453, 24.195], [3.482, 9.754, 24.781], [9.021, 3.801, 22.327], [7.257, 6.881, 21.979], [0.062, 2.648, 23.152], [9.341, 10.166, 18.637], [6.1, 8.185, 23.877], [6.949, 6.024, 24.573], [3.887, 4.357, 22.55], [6.415, 4.422, 22.669], [2.86, 9.82, 19.753], [8.815, 9.558, 24.186], [1.226, 8.394, 23.423], [6.479, 0.768, 20.527], [5.09, 8.252, 15.957], [8.707, 4.232, 17.41], [3.054, 5.932, 20.768], [8.076, 7.658, 23.747], [0.002, 3.631, 18.318], [9.223, 2.707, 24.705], [0.148, 9.865, 20.625], [1.55, 2.783, 24.758], [1.651, 6.208, 24.637], [1.205, 0.791, 23.217], [6.074, 9.436, 21.366], [6.587, 7.786, 20.227], [5.929, 5.318, 11.818], [0.314, 8.475, 18.348], [10.312, 9.887, 22.624], [3.954, 7.827, 22.674], [8.625, 2.491, 16.571], [1.932, 3.979, 17.864], [6.238, 0.094, 24.963], [10.179, 4.005, 20.317], [3.294, 6.972, 19.099], [8.225, 0.849, 19.732], [1.563, 7.122, 21.185], [10.216, 7.611, 20.101], [8.066, 0.681, 12.841], [9.619, 5.328, 16.018], [7.987, 4.35, 24.071], [5.927, 2.687, 20.99], [6.518, 0.976, 22.659], [6.779, 6.086, 19.004], [5.143, 0.876, 19.145], [6.748, 2.789, 24.554], [9.379, 6.083, 24.083], [3.904, 0.978, 22.71], [4.106, 6.065, 24.595], [1.586, 0.925, 19.822], [2.78, 1.173, 24.356], [0.478, 0.753, 18.275], [6.668, 6.742, 14.086], [7.668, 0.877, 14.686], [1.605, 5.875, 17.04], [5.372, 5.42, 17.613], [9.979, 5.818, 21.046], [6.791, 4.693, 16.645], [3.548, 8.732, 18.378], [1.856, 4.674, 19.829], [2.058, 5.641, 12.5], [0.594, 2.331, 21.022], [3.369, 1.386, 14.296], [5.84, 4.812, 13.57], [9.203, 7.343, 12.767], [5.354, 8.601, 18.846], [6.457, 10.201, 12.195], [4.117, 3.745, 13.364], [7.622, 6.099, 9.202], [8.851, 9.149, 12.691], [5.216, 7.995, 14.183], [2.281, 5.618, 14.388], [10.488, 6.899, 16.847], [3.893, 4.046, 16.978], [5.142, 6.079, 20.942], [2.004, 1.067, 15.644]]}, "structure_after_r2SCAN": {"cell_angstrom": [10.5, 10.5, 30.0], "elements": "O O O Si O O O Si Si Si O O O O Si O O O O O O O O O O Si Si O O O Si Si O Si O O Si O O O Si Si Si O Si O O Si O O O O O O O O Si O Si O O Si Si O Si O Si Si O Si O O O Hf O O Hf O O Hf O O O Hf O O Hf Hf Hf O O Hf Hf O O O Hf Hf O O O O O O O Hf O Hf Hf Hf O O O O O O O Hf O O Hf O O Hf O Hf O O O Hf Hf O Hf O O O O O O O O Hf Hf O O O O Te O O Te O O O O Te Te O O O O O Te Te Te O O Te", "tags": "100111011010110110000010100110101110001000001010011100100010110000110111221221111112122221112211212222122111121212221111221121111111212112222121111111111111111111111111", "positions_angstrom": [[5.854, 1.535, 10.143], [8.244, 7.063, 5.037], [1.873, 1.411, 6.856], [8.33, 1.2, 16.324], [3.867, 1.639, 11.663], [2.25, 6.216, 10.054], [1.326, 9.439, 7.125], [6.693, 6.396, 10.563], [9.816, 2.641, 9.467], [7.905, 9.722, 8.332], [7.275, 2.483, 12.178], [9.821, 8.393, 6.315], [4.398, 6.072, 14.202], [10.021, 1.182, 12.573], [4.308, 3.884, 6.245], [1.812, 0.17, 11.719], [8.165, 6.401, 11.561], [9.495, 9.501, 8.662], [7.973, 9.884, 5.121], [5.726, 4.216, 5.522], [7.394, 2.097, 5.389], [3.8, 10.243, 7.35], [0.226, 7.26, 11.515], [7.485, 3.846, 7.438], [6.593, 3.858, 9.766], [7.238, 3.66, 5.825], [0.405, 1.994, 6.605], [0.567, 2.298, 10.452], [6.172, 7.852, 11.128], [1.698, 5.361, 7.592], [4.351, 2.127, 10.201], [2.68, 9.256, 7.973], [4.14, 0.872, 16.854], [2.81, 9.613, 10.982], [8.475, 1.884, 10.012], [7.784, 0.582, 7.451], [1.443, 4.853, 6.061], [3.001, 4.612, 5.551], [4.15, 3.728, 10.347], [8.394, 4.509, 5.047], [8.338, 4.94, 8.296], [3.43, 1.327, 7.246], [1.965, 6.646, 8.531], [0.536, 7.417, 8.588], [6.006, 9.44, 10.898], [4.382, 4.26, 7.849], [9.41, 4.196, 9.307], [0.031, 8.687, 7.718], [7.431, 8.528, 7.294], [2.235, 9.62, 9.481], [1.764, 2.567, 12.806], [4.409, 9.77, 10.744], [0.649, 3.451, 5.968], [0.347, 5.81, 5.258], [6.963, 9.738, 9.618], [4.195, 2.248, 6.158], [9.213, 5.822, 5.573], [9.158, 5.789, 7.2], [3.362, 2.346, 13.012], [9.852, 1.128, 5.725], [9.036, 10.416, 17.058], [0.893, 1.527, 11.855], [8.248, 0.815, 5.897], [3.086, 7.684, 7.912], [8.273, 8.459, 5.878], [10.147, 2.132, 8.001], [1.796, 6.856, 11.461], [5.091, 4.531, 9.3], [3.798, 1.894, 8.718], [7.074, 2.507, 10.56], [2.658, 8.193, 11.767], [5.282, 6.068, 9.64], [9.973, 1.204, 22.832], [6.05, 10.041, 23.533], [2.303, 2.938, 16.253], [4.776, 2.898, 24.731], [6.249, 6.362, 23.22], [3.419, 2.41, 18.96], [10.485, 6.247, 18.688], [7.401, 4.623, 20.644], [6.09, 4.095, 19.108], [10.304, 8.129, 22.334], [9.026, 4.011, 19.622], [3.669, 7.924, 24.477], [9.126, 8.573, 19.768], [1.881, 4.574, 23.038], [6.143, 2.828, 23.19], [8.603, 1.162, 24.369], [1.211, 6.57, 23.02], [1.887, 7.299, 14.699], [6.932, 1.714, 16.946], [5.318, 2.202, 17.955], [3.429, 4.577, 24.34], [4.23, 9.879, 24.926], [9.758, 3.92, 22.463], [8.003, 7.009, 22.11], [0.81, 2.772, 23.297], [10.065, 10.22, 18.717], [6.848, 8.31, 24.022], [7.698, 6.149, 24.718], [4.635, 4.481, 22.695], [7.163, 4.547, 22.814], [3.567, 9.914, 19.893], [9.563, 9.682, 24.331], [1.974, 8.519, 23.568], [7.218, 0.898, 20.665], [5.372, 8.235, 15.976], [9.487, 4.108, 17.486], [3.808, 6.036, 20.904], [8.824, 7.783, 23.892], [0.764, 3.648, 18.454], [9.972, 2.831, 24.85], [0.876, 10.004, 20.762], [2.298, 2.907, 24.903], [2.399, 6.333, 24.782], [1.953, 0.915, 23.362], [6.833, 9.561, 21.5], [7.318, 7.909, 20.373], [5.917, 5.333, 11.84], [1.055, 8.546, 18.491], [11.06, 10.012, 22.769], [4.702, 7.951, 22.819], [9.377, 2.442, 16.498], [2.682, 4.108, 17.977], [6.986, 0.218, 25.108], [10.93, 4.142, 20.43], [4.038, 7.073, 19.228], [8.923, 0.915, 19.77], [2.322, 7.216, 21.331], [10.956, 7.7, 20.252], [8.148, 0.649, 12.866], [10.374, 5.32, 16.2], [8.735, 4.475, 24.216], [6.722, 2.813, 21.14], [7.266, 1.1, 22.804], [7.511, 6.203, 19.152], [5.807, 0.986, 19.367], [7.496, 2.914, 24.699], [10.128, 6.207, 24.228], [4.652, 1.102, 22.855], [4.854, 6.19, 24.74], [2.29, 1.031, 19.959], [3.528, 1.298, 24.501], [1.218, 0.818, 18.38], [6.794, 6.644, 14.137], [8.047, 0.818, 14.771], [2.3, 5.992, 17.145], [6.175, 5.499, 17.763], [10.714, 5.93, 21.224], [7.576, 4.682, 16.871], [4.262, 8.832, 18.524], [2.592, 4.797, 19.945], [2.114, 5.66, 12.529], [1.328, 2.463, 21.148], [3.555, 1.328, 14.28], [5.892, 4.735, 13.551], [9.256, 7.315, 12.746], [6.067, 8.709, 18.978], [6.496, 10.207, 12.224], [4.172, 3.723, 13.348], [7.652, 6.107, 9.213], [8.879, 9.111, 12.627], [5.394, 7.922, 14.216], [2.41, 5.595, 14.395], [11.143, 6.949, 17.026], [4.643, 4.123, 17.145], [5.896, 6.205, 21.088], [2.556, 1.142, 15.923]]}, "run_times": ["melt and quench of 2 cells with the learned potential PET-MAD, 64 runs (168 atoms): 2,813 to 6,024 s each on 4 vCPUs (AMD EPYC, Intel Xeon).", "r²SCAN relaxation, 128 runs (168 atoms): 122 to 810 s each on 16 vCPUs (AMD EPYC, Intel Xeon).", "HSE06 single point, 4 runs (168 atoms): 427 to 714 s each on 16 vCPUs (AMD EPYC, Intel Xeon)."]}